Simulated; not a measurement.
{"formula": "CaS3O10", "space_group": "P2_1/c", "property": "dielectric response", "method": {"name": "r²SCAN perturbation theory, at 0 K", "program": "dft", "known_error": "In our tests against measurements, in r²SCAN, electronic permittivities of main-group and closed-shell compounds were typically 4% too high (65 crystals), and static ones under 20 were 4% off (85, mostly measured at room temperature)."}, "notes": ["The indices and the reflectance, at normal incidence, hold well below the gap and above the vibrations, and the polarisability is by Clausius and Mossotti's relation. A single permittivity is a mean over directions, and the single index and the reflectance follow from the mean electronic permittivity. The principal indices are listed lowest first, and the birefringence is their spread.", "Tensors have x along a and y in the plane of a and b, and a Born tensor is that of the atom at its site's listed position, with a row for each direction of the field. An element's sites are numbered in the structure's order.", "The listed frequencies are harmonic, at Γ and transverse, with each degenerate set given once. Stability away from Γ wasn't calculated.", "The remaining notes are on the crystal's structure and ground state.", "The gap in r²SCAN is typically 20 to 30% too narrow, by our tests."], "structure": {"cell": {"a": 8.425, "b": 9.075, "c": 12.935, "beta": 128.83}, "sites": [["Ca", "4e", 0.2259, 0.2253, 0.0228], ["S", "4e", 0.0556, 0.0763, 0.2128], ["S", "4e", 0.2961, 0.612, 0.1388], ["S", "4e", 0.3533, 0.6645, 0.502], ["O", "4e", 0.0078, 0.5759, 0.6728], ["O", "4e", 0.0918, 0.6552, 0.0795], ["O", "4e", 0.1182, 0.1609, 0.1497], ["O", "4e", 0.1646, 0.1045, 0.3511], ["O", "4e", 0.1784, 0.6497, 0.3488], ["O", "4e", 0.3196, 0.5644, 0.5716], ["O", "4e", 0.328, 0.0423, 0.6338], ["O", "4e", 0.3299, 0.6721, 0.0273], ["O", "4e", 0.4526, 0.6863, 0.26], ["O", "4e", 0.4608, 0.1578, 0.9793]], "relaxed_in": "r²SCAN", "starting_structure": "a calculated one from the Materials Project"}, "values": {"static_permittivity": 5.65, "electronic_permittivity": 2.38, "ionic_permittivity": 3.26, "refractive_index": 1.54, "principal_refractive_indices": [1.534, 1.543, 1.553], "birefringence": 0.019, "reflectance_below_the_gap": 0.046, "electronic_polarisability_Å3_per_formula_unit": 14.5, "static_permittivity_tensor": [[5.35, 0, 0.04], [0, 6.07, 0], [0.04, 0, 5.52]], "electronic_permittivity_tensor": [[2.37, 0, 0.03], [0, 2.38, 0], [0.03, 0, 2.39]], "born_charges_e": [{"site": "Ca", "mean": 2.8, "tensor": [[2.87, -0.29, -0.03], [-0.04, 2.8, 0.2], [0.06, -0.21, 2.74]]}, {"site": "S1", "mean": 3.38, "tensor": [[3.29, 0.11, -0.11], [-0.13, 3.29, 0.11], [0.6, -0.21, 3.56]]}, {"site": "S2", "mean": 3.52, "tensor": [[3.37, 0.13, -0.06], [0.43, 3.63, -0.63], [-0.25, 0.11, 3.57]]}, {"site": "S3", "mean": 3.45, "tensor": [[3.4, -0.78, 0.66], [-0.09, 3.54, 0.27], [-0.11, 0.74, 3.43]]}, {"site": "O1", "mean": -1.22, "tensor": [[-0.77, 0.01, 0], [0.1, -1.87, 0.51], [-0.11, 0.21, -1.03]]}, {"site": "O2", "mean": -1.27, "tensor": [[-1.84, 0.37, -0.52], [0.2, -0.96, 0.19], [-0.33, 0.16, -1.01]]}, {"site": "O3", "mean": -1.27, "tensor": [[-1.7, -0.55, 0.54], [-0.4, -1.04, 0.24], [0.26, 0.23, -1.07]]}, {"site": "O4", "mean": -1.26, "tensor": [[-0.83, 0.02, 0.15], [0.08, -0.91, -0.28], [0.2, -0.38, -2.02]]}, {"site": "O5", "mean": -1.52, "tensor": [[-1.51, -0.31, -0.81], [-0.45, -0.92, -0.5], [-0.81, -0.45, -2.14]]}, {"site": "O6", "mean": -1.08, "tensor": [[-0.94, -0.1, 0.04], [-0.34, -1.35, 0.22], [0.19, 0.17, -0.95]]}, {"site": "O7", "mean": -1.33, "tensor": [[-0.78, -0.08, -0.03], [-0.21, -2.29, 0.2], [0.01, 0.14, -0.91]]}, {"site": "O8", "mean": -1.59, "tensor": [[-1.37, -0.89, 0.59], [-0.84, -2.06, 0.73], [0.78, 0.92, -1.34]]}, {"site": "O9", "mean": -1.29, "tensor": [[-0.91, -0.13, -0.25], [-0.15, -0.97, -0.19], [-0.37, -0.5, -2.0]]}, {"site": "O10", "mean": -1.33, "tensor": [[-2.27, -0.1, -0.18], [-0.13, -0.88, 0.03], [-0.12, 0.13, -0.83]]}], "infrared_active_frequencies_cm-1": [56, 60, 72, 76, 87, 93, 96, 96, 104, 112, 120, 130, 135, 137, 141, 142, 147, 168, 168, 179, 181, 207, 207, 209, 212, 220, 225, 247, 257, 292, 299, 316, 319, 325, 329, 348, 348, 370, 373, 431, 432, 494, 506, 513, 516, 526, 534, 542, 551, 557, 563, 564, 572, 595, 597, 627, 630, 632, 634, 700, 706, 844, 853, 855, 861, 1096, 1096, 1116, 1118, 1202, 1206, 1293, 1302, 1315, 1322, 1323, 1337, 1369, 1372, 1400, 1403], "permittivity_that_each_adds": [0.0, 0.0, 0.02, 0.0, 0.02, 0.0, 0.0, 0.09, 0.0, 0.01, 0.02, 0.12, 0.03, 0.02, 0.02, 0.01, 0.01, 0.11, 0.04, 0.26, 0.23, 0.22, 0.0, 0.1, 0.41, 0.24, 0.12, 0.02, 0.05, 0.13, 0.01, 0.0, 0.0, 0.0, 0.0, 0.0, 0.0, 0.0, 0.0, 0.0, 0.01, 0.23, 0.05, 0.01, 0.04, 0.01, 0.02, 0.0, 0.07, 0.04, 0.01, 0.03, 0.0, 0.0, 0.02, 0.0, 0.01, 0.01, 0.02, 0.04, 0.0, 0.04, 0.03, 0.02, 0.02, 0.0, 0.01, 0.0, 0.0, 0.01, 0.01, 0.03, 0.0, 0.02, 0.0, 0.01, 0.05, 0.01, 0.02, 0.02, 0.0], "other_optical_frequencies_cm-1": [48, 51, 57, 72, 72, 83, 92, 93, 96, 99, 110, 111, 116, 120, 124, 126, 136, 139, 143, 154, 171, 183, 183, 195, 199, 203, 212, 216, 219, 223, 251, 255, 292, 294, 321, 322, 330, 333, 349, 350, 373, 376, 433, 438, 500, 510, 512, 518, 528, 530, 548, 558, 561, 562, 568, 578, 589, 600, 626, 631, 633, 637, 696, 716, 843, 848, 868, 882, 1098, 1100, 1118, 1118, 1209, 1209, 1291, 1297, 1313, 1324, 1329, 1335, 1345, 1383, 1383, 1394], "highest_polar_longitudinal_frequency_cm-1": 1429}, "ground_state": {"method": "r²SCAN", "program": "dft", "energy_above_hull_meV_per_atom": 0, "magnetic_order": "none"}, "notes_on_the_results": {"notes": ["Of the 3.26 that the ions add to the mean permittivity, 0.41 comes from the vibration at 212 cm⁻¹ (kinetic energy 63% Ca and 34% O). The lowest vibration that adds 0.1 or more is at 130 cm⁻¹ (76% O and 14% Ca), and adds 0.12. The polar vibrations' mean frequency, weighted by what each adds and taken over inverse squares, is 210 cm⁻¹. That leaves out those under 96 cm⁻¹, which together add only 0.05.", "The lowest optical vibration's kinetic energy is 85% O and 13% S, and the highest one's 55% O and 45% S.", "The structure's symmetry forbids piezoelectricity."]}, "run_times": {"this_property": ["r²SCAN DFPT Γ-point phonons, permittivity and Born charges with their ground state (56 atoms, 12 k-points, further k-points of its own for the field's response): 3.6 min on 16 vCPUs (AMD EPYC)."]}}